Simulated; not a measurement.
{"formula": "YBiO3", "space_group": "Pnma", "property": "self-trapping of a carrier as a small polaron", "of": {"carrier": "hole"}, "method": {"name": "r²SCAN supercell at one k-point, searched from several distortions in PBEsol, with the carrier's self-interaction avoided by taking its energy from an orbital of the distorted, neutral cell and its forces from a run with a twentieth of it, and corrected for the cell's size", "program": "VASP 6.6.1, with our DFT code for the permittivities, and pydefect 0.10.1 for the correction", "known_error": "In 34 cases in oxides and halides, of which only three were free holes, it agreed with measurement on whether a carrier traps itself."}, "notes": ["The values leave out spin–orbit coupling.", "The remaining notes are on the crystal's structure and ground state.", "With spin–orbit coupling a gap in r²SCAN is usually too narrow, so it needn't be nearer the real one than the gap without."], "caution": "Some of these results are doubtful; see the notes after them.", "values": {"trapping_energy_eV": null}, "structure": {"cell": {"a": 6.233, "b": 8.395, "c": 5.755}, "sites": [["Y", "4a", 0, 0, 0], ["Bi", "4c", 0.0302, 0.25, 0.4875], ["O", "4c", 0.4486, 0.25, 0.6484], ["O", "8d", 0.1798, 0.567, 0.6638]], "relaxed_in": "r²SCAN", "starting_structure": "a calculated one from the Alexandria database"}, "ground_state": {"method": "r²SCAN", "program": "our DFT code", "energy_above_hull_meV_per_atom": 53, "magnetic_order": "none"}, "notes_on_the_results": {"notes": ["The supercell has 80 atoms, and its images lie 11.5 Å apart. In that cell, at one mean-value k-point, away from Γ, VASP relaxed five starting distortions with PBEsol, and then with r²SCAN the lowest that stayed localised. In r²SCAN, at that k-point, the undistorted cell's highest filled orbital is 69% on O, 25% on Bi and 6% on Y, counting only what lies within spheres about the atoms. The hole's level is the energy of the highest filled orbital of the distorted, neutral cell.", "The numbers below aren't settled, and the hole may not be trapped at all, since it is spread over many atoms, and bound only by the correction for the cell's size.", "The hole traps itself, and gains 0.16 eV over a free one at the valence-band top. Its level lies 0.84 eV above that edge, and the distortion costs 0.68 eV of that.", "21% of its orbital is on one Bi, with 47% in all on four O nearby. The Bi's 3 bonds to O, of 2.17 to 2.21 Å, shorten by 0.04 Å.", "These energies already include pydefect's correction for the cell's small size, mostly for the ions' polarisation beyond it. It lowers the hole's energy by 0.27 eV and deepens its level by 0.54 eV, but those parts depend on the supercell, and only the totals belong to the crystal. The correction uses a high-frequency permittivity of 4.9 to 5.3 by axis, and a static permittivity of 22 to 39 by axis.", "Other starting structures left the hole on a pair of O that were 3.08 Å apart, 0.45 eV higher in PBEsol.", "Hopping barrier: not settled, since at a hop's midpoint the carrier spreads too far for this cell to show whether it is still bound.", "Another form of this crystal is 2 meV per atom lower, so this one may be unstable to a distortion that this supercell can't hold.", "The remaining notes are on the crystal's structure and ground state.", "Without spin–orbit coupling, a wide gap in r²SCAN of an oxide of Bi is typically within about 10% of the measured edge of absorption."]}, "run_times": {"this_property": ["Our DFT code, r²SCAN single point (20 atoms, 36 k-points): 16 s on 4 vCPUs (Intel Xeon).", "Our DFT code, r²SCAN DFPT Γ-point phonons, permittivity and Born charges with their ground state (20 atoms, 36 k-points, further k-points of its own for the field's response): 62 s on 16 vCPUs (AMD EPYC).", "pydefect, finite-size charge corrections, 7 runs: 2 to 7 s each on 4 vCPUs (AMD EPYC), summing to 30 s."]}}